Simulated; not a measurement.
{"formula": "Mn2Zr3Se8", "space_group": "C2/m", "property": "electronic permittivity and Born charges", "method": {"name": "HSE06 perturbation theory, with the ions held, on the structure from r²SCAN+rVV10, in its magnetic order", "program": "dft", "known_error": "In our tests of HSE06 on 15 magnetic insulators, beside four in which it gave no value or didn't finish, the electronic permittivity was typically 6% from the measured one, and no crystal's mean error was much over 10%, except in two compounds of Eu, whose values were 20 and 51% too high."}, "notes": ["The indices and the reflectance, at normal incidence, hold well below the gap and above the vibrations, and the polarisability is by Clausius and Mossotti's relation. A single permittivity is a mean over directions, and the single index and the reflectance follow from the mean electronic permittivity. The principal indices are listed lowest first, and the birefringence is their spread.", "Tensors have x along a and y in the plane of a and b, and a Born tensor is that of the atom at its site's listed position, with a row for each direction of the field. An element's sites are numbered in the structure's order.", "The structure's stability wasn't tested in HSE06.", "The remaining notes are on the crystal's structure and ground state.", "Without a U, the gap in r²SCAN+rVV10 of a compound with moments on an open d shell can be several times too narrow.", "r²SCAN+rVV10 can choose the wrong magnetic order, or give one to a crystal that really has none."], "caution": "Some of these results are doubtful; see the notes after them.", "values": {"electronic_permittivity": 9.06, "refractive_index": 3.01, "principal_refractive_indices": [2.871, 3.007, 3.146], "birefringence": 0.274, "reflectance_below_the_gap": 0.251, "electronic_polarisability_Å3_per_formula_unit": 55.0, "electronic_permittivity_tensor": [[8.52, 0, -0.38], [0, 9.89, 0], [-0.38, 0, 8.77]], "born_charges_e": [{"site": "Mn", "mean": 2.66, "tensor": [[3.69, 0, 0.5], [0, 2.53, 0], [0.45, 0, 1.76]]}, {"site": "Zr1", "mean": 6.13, "tensor": [[3.68, 0, -0.75], [0, 5.31, 0], [-0.19, 0, 9.4]]}, {"site": "Zr2", "mean": 4.85, "tensor": [[4.04, 0, -0.79], [0, 7.0, 0], [-1.03, 0, 3.5]]}, {"site": "Se1", "mean": -2.78, "tensor": [[-2.46, 0, 1.16], [0, -2.99, 0], [1.08, 0, -2.9]]}, {"site": "Se2", "mean": -2.42, "tensor": [[-2.05, 0, -0.27], [0, -3.99, 0], [-0.14, 0, -1.23]]}, {"site": "Se3", "mean": -2.68, "tensor": [[-2.53, -0.3, -0.12], [-0.27, -2.6, -1.41], [-0.13, -1.03, -2.91]]}]}, "structure": {"cell": {"a": 13.296, "b": 7.658, "c": 6.62, "beta": 110.38}, "sites": [["Mn", "4i", 0.2524, 0, 0.4919], ["Zr", "2a", 0, 0, 0], ["Zr", "4h", 0, 0.2607, 0.5], ["Se", "4i", 0.1245, 0, 0.7567], ["Se", "4i", 0.3741, 0, 0.2542], ["Se", "8j", 0.125, 0.2455, 0.2543]], "relaxed_in": "r²SCAN+rVV10", "starting_structure": "a calculated one from the Alexandria database"}, "ground_state": {"method": "r²SCAN+rVV10", "program": "dft", "energy_above_hull_meV_per_atom": 51, "magnetic_order": "antiferromagnetic"}, "notes_on_the_results": {"notes": ["Those differ slightly, which adds to the error of any difference between the runs, and can by itself fail a check.", "The field's first k-mesh was too coarse, so HSE06's response is from a finer one.", "Where the gap without exact exchange is narrow or closed, as it is here, HSE06's electronic permittivity can be far off.", "The remaining notes are on the crystal's structure and ground state.", "The crystal's relaxation moved far from the starting structure."]}, "run_times": {"this_property": ["HSE06 single point (26 atoms, 12 k-points, spin-polarised): 83 s on 16 vCPUs (Intel Xeon).", "HSE06 DFPT permittivity and Born charges with their ground state (26 atoms, 12 k-points, spin-polarised): 77 min on 32 vCPUs (Intel Xeon).", "PBEsol+U single point (26 atoms, 18 k-points, spin-polarised): 46 s on 4 vCPUs (Intel Xeon).", "PBEsol+U single point (26 atoms, 60 k-points, spin-polarised): 24 s on 16 vCPUs (Intel Xeon).", "PBEsol+U single point with band energies, 3 runs (26 atoms, 60 k-points, spin-polarised): from 50 s (bands at 29 k-points) to 88 s (bands at 86 k-points) on 16 vCPUs (Intel Xeon), summing to 3.1 min.", "HSE06 DFPT permittivity and Born charges with their ground state (26 atoms, 60 k-points, further k-points of its own for the field's response, spin-polarised): 3.1 h on 32 vCPUs (Intel Xeon).", "Together these used 142 vCPU-hours."]}}